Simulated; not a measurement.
{"formula": "IO2", "space_group": "P2_1/c", "property": "band gap under pressure", "method": {"name": "r²SCAN+rVV10, from cells of slightly less and more volume with the shape and atoms relaxed, at 0 K", "program": "dft", "known_error": "In our tests of r²SCAN on nine mostly stiff crystals without moments, the gap's dE/d ln V was on average 1.0 eV from the measured one and its dE/dP 7 meV per GPa, though a soft crystal's error per GPa can be many times that."}, "notes": ["Its molecules, chains or layers are only weakly bound to one another, so the modulus, and any slope per GPa, is rough.", "The slopes leave out spin–orbit coupling, which can change them.", "The remaining notes are on the crystal's structure and ground state.", "The gap in r²SCAN+rVV10 is typically 20 to 30% too narrow, by our tests."], "caution": "Some of these results are doubtful; see the notes after them.", "structure": {"cell": {"a": 7.663, "b": 6.682, "c": 8.267, "beta": 116.2}, "sites": [["I", "4e", 0.1381, 0.1305, 0.3106], ["I", "4e", 0.3234, 0.7433, 0.1398], ["O", "4e", 0.0588, 0.7428, 0.5067], ["O", "4e", 0.3098, 0.0516, 0.2097], ["O", "4e", 0.3148, 0.0482, 0.5528], ["O", "4e", 0.3199, 0.6492, 0.3415]], "relaxed_in": "r²SCAN+rVV10", "starting_structure": "a measured one from the Crystallography Open Database"}, "values": {"gap_slope_with_pressure_meV_per_GPa": -31.2, "gap_slope_with_log_volume_eV": 0.95, "least_direct_gap_slope_with_log_volume_eV": 0.69, "hydrostatic_bulk_modulus_GPa": 30.6}, "ground_state": {"method": "r²SCAN+rVV10", "program": "dft", "energy_above_hull_meV_per_atom": 13, "band_gap_eV": 1.78, "band_gap_with_spin_orbit_eV": 1.77, "magnetic_order": "none"}, "notes_on_the_results": {"notes": ["With 2% less and more volume (steps of 0.02 in ln V), and the shape and atoms relaxed, the pressure changes by +0.66 and −0.57 GPa, which is a bulk modulus of 30.6 GPa. Each 1% of volume changes a by 0.45%, b by 0.35% and c by 0.25%, and the angles too.", "The r²SCAN+rVV10 gap changes by −18 meV when squeezed and by +20 meV when stretched, so dE/d ln V is 0.95 eV and dE/dP is −31.2 meV per GPa.", "The least direct gap changes by −13 meV when squeezed and by +15 meV when stretched, so its dE/d ln V is 0.69 eV and its dE/dP is −22.7 meV per GPa.", "A slope of under 1 eV in the volume is within the method's error, so even its sign is unsure."]}, "run_times": {"this_property": ["r²SCAN+rVV10 relaxation in a fixed cell, 9 runs (24 atoms, 120 k-points): from 17 s (1 step) to 47 s (8 steps) on 16 vCPUs (AMD EPYC), summing to 5.5 min.", "r²SCAN+rVV10 single point with band energies, 3 runs (24 atoms, 30 k-points, bands at 52 k-points): 15 to 16 s each on 16 vCPUs, summing to 47 s.", "Together these used 1.7 vCPU-hours."]}}